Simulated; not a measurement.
{"formula": "CaSn2F11", "space_group": "Ibam", "property": "refractive index and optical absorption", "method": {"name": "r²SCAN by independent particles, moved to HSE06's gap, without excitons, local fields, phonons or spin–orbit coupling", "program": "dft", "known_error": "We have no test on magnets, and in our tests on 54 other crystals with direct gaps over 1.2 eV, it missed the refractive index measured below the gap by 3% on average."}, "notes": ["In a magnet one shift for all transitions is crude, and those within an ion's own shell, which colour many such crystals, are missing.", "The onsets share the error of HSE06's gap. We have no test on such magnets, and in our tests on 44 magnetic insulators of 3d metals HSE06 missed the measured gap by 0.7 eV on average.", "Coordinates of k are in the reciprocal axes of the conventional cell.", "The remaining notes are on the crystal's structure and ground state.", "Where the moments lie on non-metals, the gap in r²SCAN can be far narrower than a hybrid functional's.", "r²SCAN can choose the wrong magnetic order, or give one to a crystal that really has none."], "caution": "The crystal's structure or ground state is in some doubt; see the notes after the results.", "values": {"refractive_index_at_long_wavelengths": 1.4, "electronic_permittivity": 1.96, "refractive_index_at_589_nm": 1.41, "refractive_index_at_589_nm_by_polarisation": {"along a": 1.38, "along b": 1.45, "along c": 1.39}, "birefringence_at_long_wavelengths": 0.061, "birefringence_at_589_nm": 0.068, "abbe_number": 63, "onset_of_direct_absorption_at_1_per_μm_eV": 4.95, "onset_above_band_gap_eV": 0.47, "onset_of_direct_absorption_at_10_per_μm_eV": 6.77, "direct_absorption_at_589_nm_per_μm": 0, "efficiency_of_an_ideal_solar_cell_0.5_μm_thick_by_direct_absorption_percent": 0.0}, "structure": {"cell": {"a": 7.785, "b": 10.819, "c": 10.763}, "sites": [["Ca", "4a", 0, 0, 0.25], ["Sn", "8j", 0.2446, 0.2522, 0], ["F", "4d", 0.5, 0, 0], ["F", "8j", 0.0063, 0.6929, 0], ["F", "16k", 0.1773, 0.1326, 0.1257], ["F", "16k", 0.187, 0.1289, 0.3742]], "relaxed_in": "r²SCAN", "starting_structure": "a calculated one from the Alexandria database"}, "ground_state": {"method": "r²SCAN", "program": "dft", "energy_above_hull_meV_per_atom": 64, "magnetic_order": "ferromagnetic", "kind_of_order_is_decided_in_this_method": false}, "notes_on_the_results": {"notes": ["Every transition is moved up by 1.97 eV, which makes the least direct gap 4.48 eV, as in HSE06. That is also its band gap. The calculated cell is nearly 2 copies of a smaller one, whose bands it folds together, so the least direct gap here may be an indirect gap of that smaller cell.", "The transition across r²SCAN's least direct gap, at the zone-boundary point k = (0, 1, 0) in this cell's folded zone, is forbidden or nearly so: its Kane energy 2|p|²/m is under 0.01 eV. No transition at that point up to 3.0 eV higher has a mean Kane energy of 1 eV.", "Direct absorption that is under 1 per μm, but can still matter in a thick piece, begins at the least direct gap of 4.48 eV.", "Some polarisation reaches 1 per μm at 4.90 eV, and at 5.18 eV all of them do, a spread of 0.28 eV. By axis, it is first reached at 5.15 eV along a, 4.90 eV along b and 4.95 eV along c. In between, the strongest absorption falls back to 1.2 per μm, at 5.15 eV.", "Up to 11 eV, the mean ε₂, smoothed by 0.1 eV, has peaks of 0.37 at 5.8 eV, 0.43 at 6.8 eV and 0.79 at 8.9 eV.", "The remaining notes are on the crystal's structure and ground state.", "The crystal's relaxation moved far from the starting structure.", "The crystal's structure is within 0.1 Å of space group Cmmm.", "The magnetic order is undecided, since the lowest states are too close to rank with confidence."]}, "run_times": {"this_property": ["HSE06 single point with band energies (28 atoms, 3×3×3 k-mesh, bands at 7 k-points, spin-polarised): 95 s on 16 vCPUs (AMD EPYC).", "r²SCAN single point with independent-particle optics (28 atoms, 96 k-points, 48-point k-mesh for the optics, 219 bands, k·p interpolation between the k-points, spin-polarised): 78 s on 16 vCPUs (AMD EPYC).", "r²SCAN single point with independent-particle optics (28 atoms, 96 k-points, 1 k-point for the optics, 57 empty bands, spin-polarised): 54 s on 16 vCPUs (AMD EPYC).", "Together these used 61 vCPU-minutes."]}}